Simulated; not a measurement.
{"subject": "Segregation of Ni in place of Al to the coincidence interface of NiAl(110) with Ta-terminated WC-type TaN(0001)", "series": ["Guests in place of Al at the coincidence interface of NiAl(110) with Ta-terminated WC-type TaN(0001), in which the guest changes", "Ni in place of Al at the interfaces of NiAl (CsCl type), in which the other material or the faces that meet changes"], "method": "Plane-wave PAW r²SCAN, at a cutoff of 510 eV, with no spin–orbit coupling, zero-point energy or entropy. The periodic cell has 296 sites and one guest for every 1.51 nm² of the interface, 11.8 Å from its images. Its size is fixed, and its second interface, whose atoms are held, is 12.5 Å away across the NiAl. The learned potential PET-MAD proposed forms at the interface from 102 starts. r²SCAN relaxed 8 of those forms, mostly the likeliest to be lowest. The perfect crystal, in a cell of 128 sites, was searched likewise. A guest beside a vacancy wasn't tried, and a large one may lie lower there. Nor was it tried on the sites of the TaN or inside that, where it may lie lower. Relaxations ran to 0.015 eV/Å, looser than the program's default, on 3 k-points with a Gaussian smearing of 0.25 eV. Each energy is a single point on 17 k-points, at a smearing of 0.15 eV, with a search for lower electronic states, extrapolated to no smearing. In those the program solves a few k-points and interpolates to the rest, which isn't its default, and the search's trials take a coarser mesh. The other cells' meshes are about as dense. The other methods are such single points on r²SCAN's lowest structures, scaled to their own volume of NiAl: PBEsol (480 eV, lengths × 0.9993) and RPBE (480 eV, lengths × 1.0186). Neighbours are an element's atoms up to 1.25 times as far as its nearest. A Bader charge is left out where the program warned that the basins are ill-defined. A segregation energy is a form's energy less that of the guest's lowest form in the perfect crystal, so a negative one means that the interface binds it. Whether the guest would dissolve or precipitate isn't tested.", "known_errors": "In our tests on 6 cases at interfaces, twice the area moved the lowest segregation energy by 0.04 eV on average (8% of the mean size, and at most 0.11 eV), and the change in the work of separation by 0.07 eV on average (8% of the mean size, and at most 0.18 eV). Harder searches on other potentials found a form over 0.05 eV lower, in the bulk or at the interface, in none of 20 random cases, and on the faces in 4 of 20. None of those tests had a compound wire or SiO2. ", "lab_check": "Too few measurements could be compared to pass or fail our segregation energies at interfaces. Against the only one, a loosely measured enthalpy at Al's interface with Al₂O₃, r²SCAN bound the guest too weakly, by 57% of the measured size.", "clean_interface": {"method": "r²SCAN", "surface_cells_of_wire_and_partner": [13, 20], "angle_between_their_shortest_lattice_vectors_deg": 16.1, "wire_strain_percent": 0, "partner_principal_strains_percent": [1.5, -0.6], "wire_thickness_A": 12.5, "partner_thickness_A": 11.0, "wire_atoms_in_a_full_layer": 26, "wire_atoms_added_at_the_interface": 0, "wires_outer_layers": [{"atoms": 26, "spacing_from_the_partners_first_layer_A": 2.31}], "pairs_across_the_interface": {"Al-N": {"shortest_A": 3.79}, "Al-Ta": {"shortest_A": 2.63, "within_3.49_A": {"pairs_per_nm2": 24.5, "mean_A": 2.92}}, "Ni-N": {"shortest_A": 3.62}, "Ni-Ta": {"shortest_A": 2.47, "within_3.53_A": {"pairs_per_nm2": 26.5, "mean_A": 2.9}}}, "work_of_separation_J_m2": 4.13, "work_of_parting_one_layer_within_the_wire_J_m2": 3.11, "found_by": "learned potentials' searches over translations and the number of the wire's formula units, with the lowest forms relaxed in r²SCAN. The orientation and termination were chosen, and the interface was kept sharp."}, "in_the_perfect_crystal": [{"form": "in place of Al", "r²SCAN": {"site_without_the_guest": {"neighbours": "8 Ni at a mean 2.48 Å and 6 Al at a mean 2.86 Å", "Voronoi_volume_A3": 11.7}, "guest_to_neighbours_A": {"Ni": [2.49, 2.49, 2.49, 2.49, 2.5, 2.5, 2.5, 2.5], "Al": [2.8, 2.8, 2.8, 2.8, 2.81, 2.81]}, "guest_Voronoi_volume_A3": 11.7, "largest_move_of_the_host_A": 0.06, "guest_Bader_charge_e": -0.22, "guest_Hirshfeld_moment_muB": 0.0}, "PBEsol": {"guest_Hirshfeld_moment_muB": 0.0}, "RPBE": {"guest_Hirshfeld_moment_muB": 0.0}}], "at_the_interface": [{"form": "in place of Al, 1.3 Å from the plane", "such_places_per_nm2": 0.66, "r²SCAN": {"site_without_the_guest": {"neighbours": "6 Ni at a mean 2.51 Å, 4 Al at a mean 2.77 Å and 2 Ta at a mean 2.90 Å", "Voronoi_volume_A3": 13.1}, "guest_to_neighbours_A": {"Al": [2.38, 2.72, 2.83, 2.96], "Ni": [2.45, 2.54, 2.58, 2.61, 2.71, 2.74], "Ta": [2.47, 2.97]}, "guest_Voronoi_volume_A3": 13.1, "largest_move_of_the_host_A": 0.18, "guest_Bader_charge_e": -0.67, "guest_Hirshfeld_moment_muB": 0.0, "segregation_energy_eV": -0.89}, "PBEsol": {"guest_Hirshfeld_moment_muB": 0.0}, "RPBE": {"guest_Hirshfeld_moment_muB": 0.0}}, {"form": "in place of Al, 1.2 Å from the plane", "such_places_per_nm2": 0.66, "r²SCAN": {"site_without_the_guest": {"neighbours": "6 Ni at a mean 2.53 Å, 4 Al at a mean 2.80 Å and 3 Ta at a mean 2.88 Å", "Voronoi_volume_A3": 13.0}, "guest_to_neighbours_A": {"Al": [2.4, 2.67, 2.76], "Ni": [2.41, 2.47, 2.57, 2.61, 2.67, 2.99], "Ta": [2.66, 2.67, 2.91]}, "guest_Voronoi_volume_A3": 12.8, "largest_move_of_the_host_A": 0.28, "guest_Hirshfeld_moment_muB": 0.0, "segregation_energy_eV": -0.79}}, {"form": "in place of Al, 1.3 Å from the plane", "such_places_per_nm2": 0.66, "r²SCAN": {"site_without_the_guest": {"neighbours": "6 Ni at a mean 2.49 Å, 4 Al at a mean 2.79 Å and 3 Ta at a mean 3.02 Å", "Voronoi_volume_A3": 12.9}, "guest_off_that_site_A": 0.36, "guest_to_neighbours_A": {"Ni": [2.37, 2.58, 2.59, 2.65, 2.67, 2.83], "Al": [2.42, 2.66, 2.87, 2.99], "Ta": [2.48, 2.87]}, "guest_Voronoi_volume_A3": 13.2, "largest_move_of_the_host_A": 0.36, "guest_Hirshfeld_moment_muB": 0.0, "segregation_energy_eV": -0.73}}, {"form": "in place of Al, 1.2 Å from the plane", "such_places_per_nm2": 0.66, "r²SCAN": {"site_without_the_guest": {"neighbours": "6 Ni at a mean 2.52 Å, 4 Al at a mean 2.90 Å and 2 Ta at a mean 2.76 Å", "Voronoi_volume_A3": 13.5}, "guest_to_neighbours_A": {"Ta": [2.5, 2.79], "Ni": [2.52, 2.53, 2.53, 2.58, 2.65, 2.67], "Al": [2.52, 2.55, 2.95]}, "guest_Voronoi_volume_A3": 13.2, "largest_move_of_the_host_A": 0.23, "guest_Hirshfeld_moment_muB": 0.0, "segregation_energy_eV": -0.47}}, {"form": "in place of Al, 1.5 Å from the plane (the tightest site)", "such_places_per_nm2": 0.66, "r²SCAN": {"site_without_the_guest": {"neighbours": "6 Ni at a mean 2.37 Å, 1 Ta at a mean 2.63 Å and 4 Al at a mean 2.77 Å", "Voronoi_volume_A3": 11.6}, "guest_to_neighbours_A": {"Ni": [2.41, 2.42, 2.42, 2.43, 2.46, 2.47], "Ta": [2.49], "Al": [2.56, 2.65, 2.69, 2.71]}, "guest_Voronoi_volume_A3": 11.5, "largest_move_of_the_host_A": 0.18, "guest_Hirshfeld_moment_muB": 0.0, "segregation_energy_eV": -0.45}}, {"form": "in place of Al, 1.1 Å from the plane (the roomiest site)", "such_places_per_nm2": 0.66, "r²SCAN": {"site_without_the_guest": {"neighbours": "6 Ni at a mean 2.53 Å, 4 Al at a mean 2.92 Å and 3 Ta at a mean 2.93 Å", "Voronoi_volume_A3": 13.6}, "guest_to_neighbours_A": {"Ni": [2.49, 2.56, 2.58, 2.6, 2.64, 2.75], "Ta": [2.5, 2.79], "Al": [2.55, 2.75, 2.8]}, "guest_Voronoi_volume_A3": 13.4, "largest_move_of_the_host_A": 0.22, "guest_Hirshfeld_moment_muB": 0.0, "segregation_energy_eV": -0.35}}], "lowest_form": {"segregation_energy_eV": {"r²SCAN": -0.89, "PBEsol": -0.86, "RPBE": -0.8}, "agreement": "The methods agree on the sign. In r²SCAN, PBEsol and RPBE the interface binds the guest. They span 0.09 eV, or 10% of the largest."}, "cohesion": {"method": "The cell is parted between its two materials by 13 Å of vacuum, with a dipole correction, and relaxed. The change in the work of separation is the guest's energy on the faces less that in its lowest form at the interface (Rice and Wang's measure), so a positive one strengthens it and a negative one embrittles it. This is ideal brittle parting, with no plasticity, and it matters only as far as the guest gathers there. r²SCAN relaxed 3 of the potential's forms on the faces. The two materials stay joined at the cell's second interface.", "lab_check": "This sort missed its lab check, of the sign of a guest's effect on adhesion. With the guest in the lowest form that counted on either face, r²SCAN (in some cases r²SCAN+rVV10) had the right sign in 12 of 13 cases where it lowers a measured adhesion, and in 6 of 11 where it raises one (3 of 11 before we found values on oxides' faces unsound, and stopped counting them). With the guest kept on the wire's face those were 9 of 13 and 9 of 11. Most of the measurements are loose, and a bare face can be far more reactive than a real one.", "doubts": ["Some of these results are doubtful; see the notes after them."], "with_the_guest_on_the_face_of_the_wire": {"form": "in place of Al, 2.2 Å beneath the outermost plane of the face of NiAl", "r²SCAN": {"site_without_the_guest": {"neighbours": "8 Ni at a mean 2.46 Å and 6 Al at a mean 2.88 Å", "Voronoi_volume_A3": 11.6}, "guest_to_neighbours_A": {"Ni": [2.39, 2.4, 2.46, 2.47, 2.49, 2.49, 2.49, 2.49], "Al": [2.75, 2.77, 2.86, 2.86, 2.87, 2.88]}, "guest_Voronoi_volume_A3": 11.4, "largest_move_of_the_host_A": 0.1, "guest_Bader_charge_e": -0.19, "guest_Hirshfeld_moment_muB": 0.0, "change_in_work_function_eV": 0.0, "segregation_energy_eV": 0.03}, "PBEsol": {"guest_Hirshfeld_moment_muB": 0.0}, "RPBE": {"guest_Hirshfeld_moment_muB": 0.0}, "change_in_work_of_separation_eV_per_guest": {"r²SCAN": 0.92, "PBEsol": 0.9, "RPBE": 0.84}, "at_this_coverage": {"r²SCAN": {"J_m2": 0.1, "percent_of_the_clean_work": 2.4}}, "agreement": "The methods agree on the sign. In r²SCAN, PBEsol and RPBE it raises the work of separation of the interface. They span 0.08 eV, or 9% of the largest."}, "with_the_guest_on_the_face_of_the_other_material": {"form": "1.8 Å beyond the outermost plane of the face of TaN, with one Al site left empty on the other face", "r²SCAN": {"site_without_the_guest": {"neighbours": "6 Ni at a mean 2.51 Å and 4 Al at a mean 2.89 Å"}, "guest_to_neighbours_A": {"Ta": [2.47, 2.48, 2.48], "N": [3.24]}, "largest_move_of_the_host_A": 0.11, "guest_Bader_charge_e": -0.6, "guest_Hirshfeld_moment_muB": 0.58, "change_in_work_function_eV": -0.24, "segregation_energy_eV": 1.13}, "PBEsol": {"guest_Hirshfeld_moment_muB": 0.0}, "RPBE": {"guest_Hirshfeld_moment_muB": 0.0}, "change_in_work_of_separation_eV_per_guest": {"r²SCAN": 2.02, "PBEsol": 2.15, "RPBE": 1.46}, "at_this_coverage": {"r²SCAN": {"J_m2": 0.21, "percent_of_the_clean_work": 5.2}}, "agreement": "The methods agree on the sign. In r²SCAN, PBEsol and RPBE it raises the work of this parting, which isn't the easiest. They span 0.69 eV, or 32% of the largest."}, "notes_on_the_results": {"doubts": ["In r²SCAN, on the faces, the cell without the guest is magnetic, which may be an artefact.", "The clean NiAl parts more easily within itself, so this isn't where the joint would break, and its own atoms may also gain by staying on the other face."]}}, "structure": {"about": "The lowest form at the interface, relaxed in r²SCAN, in Å, from the guest outwards. The interface is normal to z.", "cell": [[-8.591, 8.099, 0.0], [-5.727, -12.149, 0.0], [-0.058, 0.435, 23.472]], "atoms": "Ni 0.00 0.00 0.00; Al -2.38 0.17 -0.09; Ni 1.56 1.87 -0.26; Ta 0.97 -0.47 2.22; Ni -1.16 0.02 -2.26; Ni -1.05 -2.35 0.12; Ni -1.06 2.39 -0.05; Ni 1.56 0.00 -2.21; Al 2.71 -0.19 -0.12; Ni 1.49 -2.29 0.13; Al 0.24 -2.01 -1.98; Al 0.19 2.02 -2.16; Ta -1.25 1.52 2.23; Ta -1.94 -1.30 2.26; Ta 1.63 2.41 2.17; N -0.74 -0.07 3.70; Al -2.53 -2.00 -2.12; Al -2.54 2.09 -2.07; Ta 0.23 -3.25 2.34; Ni -3.56 -1.88 0.11; Al 3.03 -2.09 -2.04; Al 0.46 4.18 -0.15; Al 3.08 1.96 -2.13; Al 0.24 -0.01 -4.23; N 2.13 0.76 3.69; Ni -3.86 2.12 0.04; Ni -3.91 0.03 -2.05; Ta 3.84 0.35 2.26; Al 0.21 -4.49 -0.02; N 1.41 -2.07 3.75; Ta 3.07 -2.48 2.29; N -0.05 2.76 3.69; Ta -4.11 0.73 2.26; Ni 4.34 -1.94 0.09; Ni -1.09 -4.08 -2.21; Ni -1.13 -2.05 -4.15; Ni -1.11 4.13 -2.14; Ni 4.44 1.84 0.04; Ni -1.18 2.05 -4.19; Al -2.61 -4.02 -0.43; Ni 1.64 -2.03 -4.09; Ni 1.70 3.99 -2.18; Ni 4.44 -0.04 -2.04; Al 3.04 3.84 -0.08; Ni 1.63 -4.15 -2.02; Al -2.60 -0.01 -4.16; N -1.46 -2.89 3.72; Ni 1.67 2.00 -4.19; Ta -0.61 4.38 2.27; Al -2.44 4.35 -0.06; N -2.92 1.95 3.72; Al 3.08 -0.03 -4.14; Al 3.17 -4.09 -0.04; Ta 0.92 -0.45 5.13; N -3.63 -0.89 3.71; Al -5.32 -0.18 -0.04; Ta -2.65 -4.11 2.20; Ta -3.46 3.57 2.29; Ta -1.23 1.56 5.13; Ta -1.95 -1.27 5.14; Ta -4.88 -2.10 2.25; N 4.28 -1.28 3.73; Al 0.27 4.05 -4.18; Al 0.28 -4.08 -4.17; Ta 1.64 2.37 5.11; N 2.83 3.59 3.71; Al 5.92 -0.07 -0.05; Ta 4.50 3.21 2.28; Ni -4.01 4.07 -2.04; Ni -4.03 2.02 -4.09; Ni -4.02 -2.04 -4.11; Al -5.42 -1.97 -2.06; Ta 0.20 -3.29 5.17; Ni -4.08 -4.02 -2.23; Ta 2.37 5.22 2.25; N 0.69 -4.91 3.76; Ta 2.33 -5.31 2.29; Ni -1.19 -0.05 -6.21; Al -2.61 4.06 -4.10; Ni -0.93 6.27 -0.01; Ni 4.46 4.00 -2.10; Ni -1.70 -6.15 0.12; Al -2.58 -4.06 -4.19; Ni 4.52 -2.04 -4.04; Ta 3.78 0.35 5.14; N 4.98 1.57 3.73; Ni 4.52 1.99 -4.12; N -2.21 4.79 3.74; Ni 1.68 0.00 -6.25; Al 0.29 6.12 -2.12; Ta 3.07 -2.48 5.17; Al 0.20 -6.17 -2.07; Ni 1.60 6.33 -0.01; Al 3.10 -4.07 -4.06; Al 0.24 1.99 -6.23; Ta -0.43 -6.13 2.26; Al 0.26 -2.05 -6.21; Al 5.91 2.00 -2.03; N 3.53 -4.10 3.76; Al 3.11 4.03 -4.18; Ni 1.88 -6.32 0.00; N -0.75 -0.06 6.58; Ta -4.10 0.74 5.15; N 0.67 5.59 3.72; Ta -0.52 4.39 5.14; Al -5.46 -0.02 -4.05; N -4.34 -3.71 3.70; N 2.11 0.75 6.58; Al -2.62 1.99 -6.14; Al -2.60 6.14 -2.04; Al -2.65 -6.10 -2.14; Al -2.61 -2.07 -6.17; N 1.40 -2.08 6.60; Ta -2.66 -4.11 5.12; Ta 6.65 1.15 2.28; Al 3.07 -2.04 -6.09; Ta -3.38 3.58 5.16; N -0.03 2.77 6.57; N -2.16 -5.74 3.69; Al 3.18 -6.11 -2.03; Al 5.96 -0.02 -4.06; Al 3.13 2.00 -6.20; Ta -2.66 6.36 2.26; Ni -7.08 -1.87 0.02; Ni -4.06 -0.05 -6.10; N -1.47 -2.89 6.58; Ta -4.81 -2.09 5.14; Ni -1.17 6.06 -4.10; Ni -1.20 4.02 -6.16; Ni -1.19 -6.09 -4.14; N -2.90 1.96 6.59; Ta 0.19 7.16 2.29; Ni 1.69 -6.12 -4.05; Ni -1.17 -4.07 -6.24; Ta 4.50 3.18 5.15; N -3.62 -0.87 6.59; Ni 1.70 6.09 -4.17; Ni 1.70 -4.09 -6.16; Ni 1.71 4.00 -6.22; Ni 4.55 -0.04 -6.13; Ta 2.35 5.20 5.13; N -6.49 -1.68 3.74; Ta 2.35 -5.32 5.17; N 4.26 -1.27 6.60; Al 0.07 -7.99 -0.03; N 2.83 3.58 6.58; Ta -0.51 -6.13 5.15; Ta 0.92 -0.46 8.02; Ta -1.23 1.57 8.02; N 0.68 -4.92 6.60; Al 0.21 -0.04 -8.27; Ni -6.93 -2.03 -4.03; Ta -1.94 -1.26 8.03; Ni -4.07 4.03 -6.10; N 2.83 -6.95 3.73; N 4.97 1.56 6.60; Ni -4.06 -4.06 -6.19; N -2.19 4.80 6.60; Al -5.51 -2.06 -6.08; Al 0.33 8.46 -0.05; Ni -1.14 8.16 -2.03; Ta 6.64 1.15 5.16; Ta 1.63 2.37 8.02; Ni -1.27 1.94 -8.22; Ni 1.66 -8.13 -2.01; N 3.54 -4.12 6.60; Ni -1.23 -2.09 -8.24; N -1.47 7.62 3.73; N -0.02 -7.75 3.75; Al -2.66 -0.12 -8.19; Al 0.28 6.03 -6.15; Ta 1.62 -8.15 2.28; Ta -2.66 6.42 5.16; Al 0.26 -6.09 -6.15; Ni 1.74 -1.99 -8.24; Ni 4.57 4.03 -6.16; N 0.68 5.61 6.58; Ni 1.69 1.97 -8.28; Ta 0.20 -3.30 8.04; N -4.33 -3.70 6.58; Al 5.98 1.99 -6.09; Al 3.18 0.02 -8.22; Ta 0.20 7.23 5.14; Ta 3.78 0.34 8.04; Ta 3.07 -2.49 8.04; Al -2.62 6.04 -6.09; N -2.19 -5.73 6.58; Ta -4.09 0.75 8.05; Al 0.23 -8.13 -4.08; Al -2.60 -6.10 -6.22; Al 0.23 8.10 -4.15; Al 0.21 3.93 -8.22; Al 3.12 -6.10 -6.08; Ta -0.51 4.40 8.02; Al 0.29 -4.03 -8.24; Ni -4.04 1.95 -8.10; Ni -4.16 -2.11 -8.11; Ta -2.66 -4.10 8.01; N -6.48 -1.68 6.60; Ni 4.49 -2.04 -8.04; Ta -3.38 3.59 8.04; Al -2.67 3.98 -8.15; N -0.75 -0.04 9.44; Ta -4.81 -2.07 8.03; Al -2.66 -4.15 -8.24; Ni 4.66 2.02 -8.19; Al 3.14 -4.05 -8.16; Al 3.18 4.00 -8.24; N 2.09 0.75 9.45; Ta 4.49 3.18 8.04; N 1.39 -2.10 9.46; Al -5.50 -0.03 -8.10; Ta 1.63 -8.16 5.16; N -0.03 2.78 9.43; Ta 2.35 5.21 8.02; Ta 2.35 -5.33 8.05; N -1.46 -2.89 9.45; N 2.83 -6.95 6.61; N -2.90 1.98 9.46; Ni -1.14 5.97 -8.08; Ta -0.52 -6.14 8.03; Al 6.03 -0.02 -8.15; N -3.59 -0.85 9.47; Ni -1.19 8.04 -6.12; N -0.04 -7.76 6.60; N -1.47 7.63 6.60; Ni 1.67 -8.11 -6.08; Ni 1.74 -6.06 -8.13; Ni -1.12 -6.08 -8.24; Ni 1.65 5.95 -8.27; Ni -1.26 -0.21 -10.34; Ni 1.54 0.13 -10.31; Al 0.23 -2.12 -10.24; N 4.24 -1.28 9.49; Al 0.09 2.11 -10.26; Ta 6.64 1.16 8.05; N 2.82 3.59 9.45; Ta -2.66 6.42 8.06; N 0.65 -4.93 9.45; Al -2.69 1.77 -10.22; Ta 0.20 7.24 8.01; N 4.96 1.55 9.48; Al -2.88 -2.28 -10.18; Ni -6.92 -2.04 -8.08; N -2.16 4.80 9.48; Al 3.17 -1.72 -10.24; N 3.54 -4.12 9.45; Al 3.28 1.82 -10.24; Ni -4.16 -0.29 -10.11; Ta 0.92 -0.46 10.90; N 0.68 5.63 9.42; N -4.32 -3.69 9.43; Ta -1.23 1.60 10.89; Ni 1.89 3.78 -10.29; Ta -1.88 -1.25 10.91; Ni 1.93 -3.91 -10.28; N -5.77 1.14 9.49; Ni -1.27 -4.04 -10.37; N -2.20 -5.71 9.43; Ni -1.69 3.94 -10.41; Ta 1.60 2.38 10.91; Ta 0.21 -3.35 10.93; Al 0.22 8.00 -8.20; Al 0.29 -8.07 -8.17; Ni 5.02 0.07 -10.40; Ta 3.70 0.33 10.93; Ta 1.63 -8.16 8.06; Ta 3.05 -2.55 10.88; N -6.47 -1.68 9.47; Al 0.21 5.61 -10.27; Ta -4.08 0.81 10.97; Al 0.45 -5.84 -10.21; Ta -0.44 4.40 10.92; Al -5.69 -2.15 -10.13; Al -2.66 6.03 -9.86; Ni 4.43 -3.90 -10.31; Ta -2.67 -4.09 10.90; Ta -3.36 3.60 10.92; Ni -4.26 -4.29 -10.36; Al 6.07 2.17 -10.21; Ta -4.74 -2.07 10.91; Ni 4.71 4.14 -10.32; Al -2.56 -6.13 -10.25; Ta 4.46 3.17 10.92; Al 3.30 -6.07 -10.11; N -0.05 -7.77 9.48; N -1.47 7.65 9.47; Ta 2.32 5.22 10.90; Ta 2.26 -5.33 10.92; Ta -0.61 -6.15 10.90; Ni 1.74 -7.87 -10.15; Ni -1.07 7.73 -10.36; Ta -2.65 6.42 10.98; Ta 0.22 7.29 10.85; Ta 1.62 -8.21 10.98; Ta -1.94 9.24 10.93"}, "run_times": ["relaxations with the learned potential PET-MAD, which propose the guest's sites, 3 runs (128 to 296 atoms): 34 to 718 s each on 16 vCPUs (AMD EPYC).", "r²SCAN relaxation, 2 runs (128 atoms): 128 to 328 s each on 8 vCPUs (AMD EPYC).", "r²SCAN single point, with a search for lower electronic states, in the DFT code, 13 runs (128 to 296 atoms): 36 to 715 s each on one H200.", "PBEsol stresses of the perfect crystal, for its lattice, in the DFT code (2 atoms): 5 s on 16 vCPUs (AMD EPYC).", "PBEsol single point, with a search for lower electronic states, in the DFT code, 8 runs (128 to 296 atoms): 19 to 70 s each on one H200.", "RPBE stresses of the perfect crystal, for its lattice, in the DFT code (2 atoms): 7 s on 16 vCPUs (AMD EPYC).", "RPBE single point, with a search for lower electronic states, in the DFT code, 7 runs (128 to 296 atoms): 26 to 116 s each on one H200.", "RPBE single point, with a search for lower electronic states, in the DFT code (128 atoms): 23 s on one H100.", "r²SCAN relaxation (296 atoms): 860 s on 16 vCPUs (AMD EPYC).", "r²SCAN relaxation, 8 runs (296 atoms): 694 to 1,589 s each on 32 vCPUs (AMD EPYC, Intel Xeon).", "r²SCAN relaxation, 6 runs (296 atoms): 26 to 116 s each on one H200."]}